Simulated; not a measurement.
{"formula": "LaTeCl", "space_group": "P4/nmm", "property": "phonon spectrum", "method": {"name": "harmonic phonons by finite displacements in r²SCAN+rVV10", "program": "The DFT code for the forces and phonopy 4.13 for the interpolation, with our own scripts for the force constants and sums", "known_error": "In our tests of r²SCAN on insulators without moments, the highest optical frequency at Γ, without any longitudinal shift, was typically 1.3% from the measured one (91 crystals) and the entropy at 298 K 1.2% (62), with nine in ten within about 6 and 4%, but one soft polar mode was 30% too low."}, "notes": ["The force constants are from frozen waves at 6 distinct wavevectors, on a superlattice that is at least 9 Å across.", "The LO–TO splitting is from Born charges and ε∞ found by perturbation theory with r²SCAN.", "The optical frequencies at Γ are without the shift of the longitudinal modes.", "On a superlattice under 10 Å across the displacements may be off by 5% or more, since it has few of the long waves on which they rest.", "The sums over the modes are given whether or not the crystal survives to each temperature, and leave out anharmonicity and thermal expansion.", "An instability between the calculated wavevectors could be missed, as could a weak one to a uniform strain.", "The Debye temperature is that of a Debye spectrum with the same mean frequency, and can lie far from the usual one, which rests on the sound waves.", "The dispersion's lines are in the reciprocal axes of the conventional cell, and run from Γ up to the wave that doubles the primitive cell. A point with * is interpolated, which is least sure for the lowest branches, and can make a real mode imaginary. At ζ = 0 the longitudinal modes have their shift for that direction. On a superlattice under 10 Å across, a low mode with * can be off by half or more, as one was in our test of HfVGe.", "The values leave out spin–orbit coupling.", "The remaining notes are on the crystal's structure and ground state.", "With spin–orbit coupling a gap in r²SCAN+rVV10 is usually too narrow, so it needn't be nearer the real one than the gap without."], "caution": "The crystal's structure or ground state is in some doubt; see the notes after the results.", "structure": {"origin_choice": 2, "cell": {"a": 4.535, "c": 8.274}, "sites": [["La", "2c", 0.25, 0.25, 0.241], ["Te", "2c", 0.25, 0.25, 0.6389], ["Cl", "2a", 0.75, 0.25, 0]], "relaxed_in": "r²SCAN+rVV10", "starting_structure": "a calculated one from the Materials Project"}, "values": {"has_imaginary_modes": false, "highest_frequency_cm-1": 256, "optical_frequencies_at_gamma_cm-1": [63, 63, 99, 99, 110, 110, 113, 127, 139, 143, 143, 156, 202, 241, 241], "highest_longitudinal_frequency_at_gamma_cm-1": 247, "frequencies_at_zone_boundary_cm-1": {"Z": [41, 41, 42, 42, 79, 88, 105, 105, 108, 108, 114, 142, 142, 156, 164, 241, 241, 247], "M": [69, 69, 75, 75, 98, 98, 101, 101, 108, 108, 119, 119, 122, 122, 173, 173, 256, 256], "A": [71, 71, 79, 79, 82, 82, 108, 108, 109, 109, 121, 121, 122, 122, 174, 174, 254, 254], "R": [71, 71, 79, 79, 89, 89, 91, 91, 128, 128, 140, 140, 178, 178, 201, 201, 204, 204], "X": [77, 77, 78, 78, 92, 92, 97, 97, 120, 120, 137, 137, 178, 178, 201, 201, 206, 206]}, "dispersion_cm-1": {"(ζ, 0, 0)": {"ζ = 0": [0, 0, 0, 63, 63, 99, 110, 110, 111, 113, 127, 139, 143, 156, 191, 202, 241, 241], "ζ = 1/8*": [20, 25, 37, 65, 72, 100, 106, 108, 111, 119, 127, 136, 148, 157, 191, 199, 239, 239], "ζ = 1/4*": [39, 47, 69, 71, 88, 99, 102, 104, 116, 119, 127, 136, 161, 163, 192, 192, 231, 231], "ζ = 3/8*": [59, 65, 77, 90, 94, 96, 96, 97, 115, 124, 128, 138, 171, 181, 184, 196, 218, 220], "ζ = 1/2": [77, 77, 78, 78, 92, 92, 97, 97, 120, 120, 137, 137, 178, 178, 201, 201, 206, 206]}, "(ζ, ζ, 0)": {"ζ = 0": [0, 0, 0, 63, 63, 99, 110, 110, 111, 113, 127, 139, 143, 156, 191, 202, 241, 241], "ζ = 1/8*": [27, 29, 53, 71, 75, 99, 106, 107, 112, 125, 126, 136, 141, 160, 195, 197, 228, 244], "ζ = 1/4*": [51, 51, 86, 89, 92, 97, 98, 102, 114, 116, 124, 133, 137, 167, 185, 190, 218, 250], "ζ = 3/8*": [64, 66, 81, 82, 95, 98, 101, 103, 115, 119, 119, 120, 125, 140, 172, 176, 245, 255], "ζ = 1/2": [69, 69, 75, 75, 98, 98, 101, 101, 108, 108, 119, 119, 122, 122, 173, 173, 256, 256]}, "(0, 0, ζ)": {"ζ = 0": [0, 0, 0, 63, 63, 99, 99, 110, 110, 113, 139, 143, 143, 149, 156, 241, 241, 247], "ζ = 1/8*": [11, 11, 22, 61, 61, 100, 100, 109, 109, 113, 131, 143, 143, 154, 156, 241, 241, 247], "ζ = 1/4*": [22, 22, 43, 57, 57, 102, 102, 109, 109, 113, 118, 142, 142, 156, 160, 241, 241, 247], "ζ = 3/8*": [32, 32, 50, 50, 63, 102, 104, 104, 108, 108, 114, 142, 142, 156, 163, 241, 241, 247], "ζ = 1/2": [41, 41, 42, 42, 79, 88, 105, 105, 108, 108, 114, 142, 142, 156, 164, 241, 241, 247]}}, "density_of_states": {"bin_width_cm-1": 20, "percent_of_modes": [0, 1, 4, 14, 17, 17, 16, 4, 9, 5, 4, 4, 5]}, "mean_frequency_cm-1": 128, "mean_frequency_by_element_cm-1": {"La": 102, "Te": 98, "Cl": 183}, "debye_temperature_of_the_mean_frequency_K": 245, "widest_gap_cm-1": 0, "zero_point_energy_meV_per_atom": 23.7, "vibrational_free_energy_meV_per_atom": {"50 K": 23, "100 K": 17, "200 K": -7, "298 K": -43, "600 K": -197, "1000 K": -461}, "vibrational_entropy_J_per_K_mol_atoms": {"50 K": 5.3, "100 K": 15.6, "200 K": 30.3, "298 K": 39.8, "600 K": 56.9, "1000 K": 69.5}, "isochoric_heat_capacity_J_per_K_mol_atoms": {"50 K": 10.5, "100 K": 18.7, "200 K": 23.0, "298 K": 24.0, "600 K": 24.7, "1000 K": 24.9}, "isochoric_specific_heat_at_298_K_J_per_g_K": 0.239, "mean_on_site_force_constant_N_per_m": {"La": 95, "Te": 77, "Cl": 75}, "rms_displacement_along_one_axis_at_298_K_Å": {"La": 0.089, "Te": 0.092, "Cl": 0.098}, "rms_displacement_along_one_axis_at_0_K_Å": {"La": 0.037, "Te": 0.039, "Cl": 0.054}, "rms_displacement_by_axis_at_298_K_Å": {"La": {"c": 0.091, "perpendicular to c": 0.088}, "Te": {"c": 0.089, "perpendicular to c": 0.094}, "Cl": {"c": 0.102, "perpendicular to c": 0.096}}}, "ground_state": {"method": "r²SCAN+rVV10", "program": "dft", "energy_above_hull_meV_per_atom": 0, "magnetic_order": "none"}, "notes_on_the_results": {"notes": ["The zone's boundary is listed only where a wave doubles the cell. The softest mode there has 58% of its kinetic energy on Te and 42% on La, and moves the atoms mostly perpendicular to c. Te moves furthest.", "The spectrum has no gap wider than 6 cm⁻¹.", "The remaining notes are on the crystal's structure and ground state.", "At its size, the gap in r²SCAN+rVV10 is typically 20 to 40% too narrow, by our tests, and can be under half the real one."]}, "run_times": {"this_property": ["r²SCAN+rVV10 single point (6 atoms, 512 k-points): 14 s on 4 vCPUs (AMD EPYC).", "r²SCAN+rVV10 single point, 19 runs: from 15 s (6 atoms, 512 k-points) to 38 s (12 atoms, 256 k-points) on 16 vCPUs (AMD EPYC), summing to 8.9 min.", "r²SCAN DFPT permittivity and Born charges with their ground state (6 atoms, 128 k-points, further k-points of its own for the field's response): 50 s on 4 vCPUs (AMD EPYC).", "phonopy, phonon spectrum and thermal properties from given force constants (6 atoms): 2 s on 4 vCPUs (Intel Xeon).", "phonopy, phonon density of states from given force constants (6 atoms): 2 s on 4 vCPUs (Intel Xeon).", "phonopy, phonon dispersion from given force constants (6 atoms): 2 s on 4 vCPUs (Intel Xeon).", "Together these used 2.5 vCPU-hours."]}}